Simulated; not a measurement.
{"series": "Loss of CF3 from MH3(CF3) as a radical, in the gas", "what_changes": "the central atom, M", "about": "These values are gathered from the members' own records, and the series may have further members that aren't given here. A pair of members is compared in the methods that have both. The methods disagree on it if two put it in opposite orders, each by more than any stated margin, and it's otherwise too close to tell if one is within that margin. Signs are counted likewise. A percentage is null where the mean size is within the margin. Agreement between methods doesn't show that they're right.", "quantities": [{"quantity": "the reaction's enthalpy at 298 K, in kJ/mol", "methods_and_checks": ["Single points, in Gaussian bases, on PBE0-D3(BJ) structures, with shared vibrational and spin–orbit terms. CCSD(T) is in a triple-zeta basis, with MP2's correction to quadruple zeta. A member may never have been made. The check that follows covers only the members that are marked as within it. On 36 measured main-group bond enthalpies (nearly all to H, halogens or alkyls, and none of them to Ga or In), ωB97M-V is off by a mean of 10 kJ/mol (3.1%), and passes the marks that were set beforehand."], "members": [{"member": "SiH3(CF3)", "note": "It's within the check.", "ωB97M-V": 364.5, "PBE0-D3(BJ)": 333.7, "r²SCAN-D4": 323.9, "ωB97M(2)": 360.4, "CCSD(T)": 354.3}, {"member": "GeH3(CF3)", "note": "It's within the check.", "ωB97M-V": 321.3, "PBE0-D3(BJ)": 302.7, "r²SCAN-D4": 294.2, "ωB97M(2)": 324.0, "CCSD(T)": 321.0}, {"member": "SnH3(CF3)", "note": "It's within the check.", "ωB97M-V": 281.6, "PBE0-D3(BJ)": 261.6, "r²SCAN-D4": 252.3, "ωB97M(2)": 281.0, "CCSD(T)": 278.2}], "agreement": {"margin": 4.0, "all methods": {"on_each_member's_sign": {"agree": 3, "disagree": 0}, "on_each_pair's_order": {"agree": 3, "disagree": 0}}, "PBE0-D3(BJ) against ωB97M-V": {"on_each_member's_sign": {"agree": 3, "disagree": 0}, "on_each_pair's_order": {"agree": 3, "disagree": 0}, "mean_difference": -23.1, "mean_absolute_difference_as_percent_of_the_mean_size": 7.2, "mean_absolute_difference_in_changes_between_members_as_percent_of_their_mean_size": 14.7}, "r²SCAN-D4 against ωB97M-V": {"on_each_member's_sign": {"agree": 3, "disagree": 0}, "on_each_pair's_order": {"agree": 3, "disagree": 0}, "mean_difference": -32.3, "mean_absolute_difference_as_percent_of_the_mean_size": 10.0, "mean_absolute_difference_in_changes_between_members_as_percent_of_their_mean_size": 16.3}, "ωB97M(2) against ωB97M-V": {"on_each_member's_sign": {"agree": 3, "disagree": 0}, "on_each_pair's_order": {"agree": 3, "disagree": 0}, "mean_difference": -0.667, "mean_absolute_difference_as_percent_of_the_mean_size": 0.8, "mean_absolute_difference_in_changes_between_members_as_percent_of_their_mean_size": 8.2}, "CCSD(T) against ωB97M-V": {"on_each_member's_sign": {"agree": 3, "disagree": 0}, "on_each_pair's_order": {"agree": 3, "disagree": 0}, "mean_difference": -4.63, "mean_absolute_difference_as_percent_of_the_mean_size": 1.4, "mean_absolute_difference_in_changes_between_members_as_percent_of_their_mean_size": 11.9}}}, {"quantity": "the length of the bond that breaks, in Å", "methods_and_checks": ["Relaxed in PBE0-D3(BJ), in the DFT code. On 33 measured gas-phase bond lengths, PBE0-D3(BJ) is off by a mean of 0.009 Å (0.5%), and passes the marks that were set beforehand."], "members": [{"member": "SiH3(CF3)", "PBE0-D3(BJ)": 1.933}, {"member": "GeH3(CF3)", "PBE0-D3(BJ)": 2.0}, {"member": "SnH3(CF3)", "PBE0-D3(BJ)": 2.206}]}]}